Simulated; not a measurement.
{"formula": "BiCuOS", "space_group": "C222_1", "property": "band gap under pressure", "method": {"name": "r²SCAN, from cells of slightly less and more volume with the shape and atoms relaxed, at 0 K", "program": "dft", "known_error": "In our tests of r²SCAN on nine mostly stiff crystals without moments, the gap's dE/d ln V was on average 1.0 eV from the measured one and its dE/dP 7 meV per GPa, though a soft crystal's error per GPa can be many times that."}, "notes": ["The slopes leave out spin–orbit coupling, which can change them.", "The remaining notes are on the crystal's structure and ground state.", "r²SCAN puts Cu's and Ag's filled d levels too high, so such a compound's gap is typically 0.6 to 1.1 eV too narrow, and can close.", "With spin–orbit coupling a gap in r²SCAN is usually too narrow, so it needn't be nearer the real one than the gap without."], "structure": {"cell": {"a": 5.57, "b": 19.814, "c": 5.564}, "sites": [["Bi", "8c", 0.2442, 0.1871, 0.4975], ["Cu", "4a", 0.2203, 0, 0], ["Cu", "4b", 0, 0.4225, 0.25], ["O", "4b", 0, 0.2505, 0.25], ["O", "4b", 0, 0.7499, 0.25], ["S", "8c", 0.2323, 0.1072, 0.0135]], "relaxed_in": "r²SCAN", "starting_structure": "a calculated one from the Open Quantum Materials Database"}, "values": {"gap_slope_with_pressure_meV_per_GPa": 76.5, "gap_slope_with_log_volume_eV": -4.58, "least_direct_gap_slope_with_log_volume_eV": -3.79, "hydrostatic_bulk_modulus_GPa": 59.9}, "ground_state": {"method": "r²SCAN", "program": "dft", "energy_above_hull_meV_per_atom": 86, "band_gap_eV": 1.13, "band_gap_with_spin_orbit_eV": 0.89, "magnetic_order": "none"}, "notes_on_the_results": {"notes": ["With 2% less and more volume (steps of 0.02 in ln V), and the shape and atoms relaxed, the pressure changes by +1.23 and −1.16 GPa, which is a bulk modulus of 59.9 GPa. Each 1% of volume changes a by 0.31%, b by 0.36% and c by 0.33%.", "The r²SCAN gap changes by +92 meV when squeezed and by −91 meV when stretched, so dE/d ln V is −4.58 eV and dE/dP is 76.5 meV per GPa.", "The least direct gap changes by +79 meV when squeezed and by −73 meV when stretched, so its dE/d ln V is −3.79 eV and its dE/dP is 63.4 meV per GPa.", "The remaining notes are on the crystal's structure and ground state.", "The crystal's relaxation began in space group P2_1 with 16 atoms in the primitive cell, and ended within 0.03 Å of the higher symmetry of space group C222_1.", "The crystal lies 86 meV per atom above another structure of this formula, one from OQMD in space group P4/nmm."]}, "run_times": {"this_property": ["r²SCAN relaxation in a fixed cell, 7 runs (16 atoms, 140 k-points): from 25 s (3 steps) to 1.7 min (7 steps) on 16 vCPUs, summing to 7.7 min.", "r²SCAN single point with band energies, 3 runs (16 atoms, 36 k-points): from 14 s (bands at 47 k-points) to 21 s (bands at 63 k-points) on 16 vCPUs (Intel Xeon), summing to 52 s.", "Together these used 2.3 vCPU-hours."]}}